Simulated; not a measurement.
{"formula": "KZnPS4", "space_group": "P2_1/m", "property": "relaxed structure and formation energy", "method": {"name": "r²SCAN+rVV10", "program": "dft"}, "notes": ["The hull is built from a list of measured and predicted phases of these elements, in the same method. Most of those were relaxed by a learned potential and then loosely by DFT, which in a few left the potential's cell as it was.", "A label such as S1 counts that element's sites, in the structure's order.", "The formation energy is relative to bcc K, hcp Zn, black P (measured enthalpies usually start from red P or else from white P, which lies higher) and orthorhombic S₈.", "Our list of phases has no other structure of this formula, so none was compared.", "The gap in r²SCAN+rVV10 is typically 20 to 30% too narrow, by our tests."], "structure": {"cell": {"a": 5.845, "b": 7.066, "c": 8.469, "beta": 105.32}, "sites": [["K", "2e", 0.2482, 0.25, 0.0894], ["Zn", "2e", 0.3011, 0.25, 0.6616], ["P", "2e", 0.8159, 0.25, 0.6946], ["S", "2e", 0.5399, 0.25, 0.4861], ["S", "2e", 0.6576, 0.25, 0.8847], ["S", "4f", 0.0372, 0.0212, 0.7141]], "relaxed_in": "r²SCAN+rVV10", "before_relaxation": {"source": "a calculated one from the Alexandria database", "space_group": "P2_1/m", "cell": {"a": 5.958, "b": 7.728, "c": 8.882, "beta": 106.02}, "sites": [["K", "2e", 0.2307, 0.25, 0.1025], ["Zn", "2e", 0.2892, 0.25, 0.6919], ["P", "2e", 0.7956, 0.25, 0.7102], ["S", "2e", 0.5119, 0.25, 0.5159], ["S", "2e", 0.6532, 0.25, 0.8983], ["S", "4f", 0.0148, 0.0404, 0.7224]]}}, "values": {"formation_energy_eV_per_atom": -0.779, "energy_above_hull_meV_per_atom": 68, "cohesive_energy_eV_per_atom": 3.42, "band_gap_eV": 2.4, "gap_is_direct": false, "least_direct_gap_eV": 2.44, "density_g_per_cm3": 2.6, "volume_Å3_per_atom": 24.1, "magnetic_order": "none", "dimensions_of_bonding": 3, "is_polar": false, "nearest_neighbours_Å": {"P–S": 2.05, "Zn–S": 2.29, "K–S": 3.27}, "neighbours": {"K": "9 S at 3.27 to 3.57 Å", "Zn": "4 S (1 at 2.29, 2 at 2.36 and 1 at 2.42 Å) [ZnS₄, with angles of 87, 88, 109 and 132°]", "P": "4 S (3 at 2.05 and 1 at 2.06 Å)", "S1": "1 P at 2.05 Å, 1 Zn at 2.29 Å (P–S–Zn 85°) and 1 K at 3.34 Å", "S2": "1 P at 2.06 Å, 1 Zn at 2.42 Å (P–S–Zn 82°) and 4 K (1 at 3.30, 1 at 3.43 and 2 at 3.57 Å)", "S3": "1 P at 2.05 Å, 1 Zn at 2.36 Å (P–S–Zn 83°) and 2 K at 3.27 and 3.49 Å"}, "shortest_distances_of_other_pairs_Å": {"K–P": 3.62, "K–Zn": 3.72}, "lowest_mixture_of_other_formulas": [{"formula": "K2P2S6", "space_group": "Immm", "share_of_atoms": 0.714, "formation_energy_eV_per_atom": -0.796, "structure_is_from": "the Materials Project"}, {"formula": "ZnS", "space_group": "F-43m", "share_of_atoms": 0.286, "formation_energy_eV_per_atom": -0.973, "structure_is_from": "the Materials Project"}], "energy_above_that_mixture_meV_per_atom": 68}, "notes_on_the_results": {"notes": ["DFT reaches this structure both by itself and after a learned potential has taken the relaxation's first steps. No distortion of lower symmetry was looked for, except any that an order of spins or orbitals brings, so the crystal may be unstable against one.", "Through its 4 S, Zn shares edges with 2 P. Through its 4 S, P shares edges with 2 Zn. That count leaves out K.", "No moments survive from a start with parallel spins.", "The band gap is indirect, from the zone-boundary point k = (0, 0, 0.5) to the zone-boundary point k = (0.5, 0, 0). The least direct gap lies at the zone-boundary point k = (0, 0, 0.5). Here k is in the reciprocal axes of the conventional cell."], "on_the_method": {"known_error": "On compounds with a large volume per atom in our tests, it missed measured formation enthalpies by 0.06 eV per atom and volumes by 1.7% on average. Its competing phases and elements may have used any of our builds. Put on one zero, their energies agreed within 0.13 meV per atom in nine of ten, but about one magnetic run in fifty ended in another state."}}, "run_times": {"relaxation_and_ground_state": ["The learned potential PET-MAD, first guess at the structure, which DFT may not use (14 atoms): 13 s on 4 vCPUs (AMD EPYC).", "r²SCAN+rVV10 single point, 2 runs (14 atoms, spin-polarised): 18 s (30 k-points) and 18 s (24 k-points) on 4 vCPUs (Intel Xeon).", "r²SCAN+rVV10 single point (14 atoms, 120 k-points): 9 s on 16 vCPUs (Intel Xeon).", "r²SCAN+rVV10 relaxation, 3 runs (14 atoms): from 5 s (24 k-points, 2 steps) to 13 s (30 k-points, 7 steps) on 16 vCPUs (Intel Xeon), summing to 25 s.", "r²SCAN+rVV10 single point with band energies, 2 runs (14 atoms, 30 k-points): 5 s (bands at 31 k-points) and 6 s (bands at 76 k-points) on 16 vCPUs (Intel Xeon).", "Together these used 15 vCPU-minutes."]}}